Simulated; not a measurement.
{"material": "P6₃/mmc Ru(0001) on Pm-3n Mo₃Si(111)", "family": "joints between two conductors", "design": {"substrate": "Mo3Si", "film": "Ru", "fit": 1}, "method": "One abrupt interface between two stoichiometric slabs in vacuum, at 0 K, with the film strained to the substrate. Indices are on the axes of each space group's standard setting. Each crystal was relaxed beforehand in r²SCAN+rVV10 in VASP. The learned potential PET-MAD ranked its faces and endings, and with D3 chose the arrangement, and but for magnetic metals and some other magnets set the film's thinning and inner displacements and each slab's far face, which DFT holds as they are. r²SCAN+rVV10 in our DFT code (PAW, 480 eV, dipole correction) relaxed up to 6 Å on each side of the interface, and the same atoms of each slab alone, for up to three pairs of endings. The values are those of the pair with the highest work of separation less the cost of its two cuts, which is the potential's less what the bare slabs gain in DFT.", "check_against_measurements": {"summary": "The works were compared with published values for 30 pairs. The 6 pairs of solid elements, whose values rest on estimated surface energies, were 0.27 J/m² off (root mean square), but the 24 of a metal on a carbide, nitride or boride, mostly measured as liquid drops and then raised by 28% (the median by which the solid metals' calculated surface energies exceed their liquids' measured surface tensions), were 1.3 J/m² too high on average, and their differences hardly beat predicting none (1.15 against 1.26 J/m²). The work functions of 41 faces, nearly all of elements, were 0.31 eV off, and 0.11 eV too low on average. Works between other compounds, and the distance, are unchecked. About a fifth of the library was added after this comparison: most of its magnets, ordered alloys and semimetals, every crystal of over 24 atoms, and those with Pr, Nd or a noble gas.", "properties": {"work of separation": {"bar": "missed, with an error in a change of 1.18 J/m², against a bar of 0.45 and 1.44 for predicting no change", "least_change_taken_as_resolved": "1.45 J/m²"}, "contact potential": {"bar": "missed, with an error in a change of 0.41 eV, against a bar of 0.30 and 0.82 for predicting no change", "least_change_taken_as_resolved": "0.45 eV"}}}, "warnings": ["Nothing tests how far the two crystals would react in time, or whether this interface could be grown. Other faces, endings or oxygen contents can give very different values."], "substrate": {"formula": "Mo3Si", "space_group": "Pm-3n", "lattice_lengths_A": [4.884, 4.884, 4.884], "face": "(111)", "cells_in_the_ending": 1, "outer_planes_before_relaxing": "Mo₃, Si at 0.7 Å, Mo₃ at 1.4 Å, Si at 2.1 Å", "on_the_relaxed_bare_face": "each element's outermost atom lies at a depth of 0.0 Å for Mo and 0.6 Å for Si", "bare_work_function_eV": 4.04}, "film": {"formula": "Ru", "space_group": "P6_3/mmc", "lattice_lengths_A": [2.699, 2.699, 4.267], "face": "(0001)", "cells_in_the_ending": 1, "outer_planes_before_relaxing": "Ru, Ru at 2.1 Å", "note": "The lattice lengths are the unstrained crystal's, and the bare levels the strained film's.", "bare_work_function_eV": 5.24}, "fit": "7 cells of Ru(0001) on 1 of Mo₃Si(111), with [5-4-10] along [10-1], in 41.3 Å² and 78 atoms; the film is strained by −3.3% and −3.3% in the plane and +1.6% along its normal", "values": {"work_of_separation_J_per_m2": 4.99, "shortest_distance_across_A": 2.52, "contact_potential_eV": 1.2}, "standard_errors": {"work_of_separation_J_per_m2": 0.03, "contact_potential_eV": 0.19, "shortest_distance_across_A": 0.06}, "definitions": {"work_of_separation_J_per_m2": "The energy to part the interface into two relaxed slabs, with the film still strained.", "shortest_distance_across_A": "The shortest distance between an atom of the substrate and one of the film.", "contact_potential_eV": "The film's work function less the substrate's, on the bare faces that join.", "standard_errors": "Rough allowances for tied endings, a field in a slab, charge in r²SCAN's bands or a semimetal's gap on the k-mesh. They aren't statistical, and leave out the method's own error."}, "search": ["the learned potential PET-MAD, with D3's dispersion, relaxed 64 placings of 2 pairs of endings, and has a work of separation of 5.14 J/m² for this one", "Mo₃Si ends, before relaxing and in one cell of its face, in Mo₃, Si at 0.7 Å, Mo₃ at 1.4 Å, Si at 2.1 Å", "Ru ends, before relaxing and in one cell of its face, in Ru, Ru at 2.1 Å"], "other_endings": ["in the same DFT with Mo₃Si ending in Si, Mo₃ at 0.7 Å, Si at 1.4 Å, Mo₃ at 2.1 Å, which ranks 0.08 J/m² behind: contact potential +0.82 eV and work of separation 4.94 J/m², with a bare work function of 4.42 eV for Mo₃Si and Ru–Si nearest across (its joined cell's furthest atom, of Ru, moved 0.62 Å)", "another pair of endings ties with the first, in this ranking or in the potential's alone, so its values could have come first"], "bonding": "shortest distance across 2.52 Å (Ru–Mo, the film's atom first); contacts within 1.17 times their covalent radii and 0.7 Å of both atoms' shortest: Ru–Mo 36.3 per nm² at 2.52–3.06 Å, Ru–Si 7.3 per nm² at 2.93–2.94 Å", "structure": {"cell_A": [[6.908, 0.0, 0.0], [-3.454, 5.982, 0.0], [0.0, 0.0, 38.4]], "symbols": "Si Mo Mo Mo Si Mo Mo Mo Si Mo Mo Mo Si Mo Mo Mo Si Mo Mo Mo Si Mo Mo Mo Si Mo Mo Mo Si Mo Mo Mo Si Mo Mo Mo Ru Ru Ru Ru Ru Ru Ru Ru Ru Ru Ru Ru Ru Ru Ru Ru Ru Ru Ru Ru Ru Ru Ru Ru Ru Ru Ru Ru Ru Ru Ru Ru Ru Ru Ru Ru Ru Ru Ru Ru Ru Ru", "substrate_atoms": 36, "positions_from_the_learned_potential_A": [[3.45, 5.98, 6.99], [4.41, 3.43, 7.62], [1.75, 2.11, 7.63], [4.22, 0.44, 7.62], [0.0, 3.99, 8.28], [2.64, 4.43, 8.9], [1.75, 0.07, 8.89], [5.97, 1.48, 8.89], [3.46, 1.99, 9.66], [0.87, 5.47, 10.34], [-1.72, 4.0, 10.34], [0.85, 2.49, 10.34], [0.0, 0.0, 11.02], [2.59, 0.49, 11.73], [5.19, 2.0, 11.73], [2.58, 3.49, 11.73], [-0.0, 3.99, 12.44], [0.86, 1.5, 13.14], [5.18, 0.0, 13.14], [-2.59, 4.49, 13.14], [3.45, 2.0, 13.83], [-0.86, 2.48, 14.55], [1.74, 3.99, 14.55], [-0.87, 5.49, 14.55], [0.0, 0.0, 15.28], [4.29, 3.5, 15.93], [1.73, 1.97, 15.93], [4.33, 0.52, 15.93], [-0.0, 3.99, 16.57], [2.57, 4.51, 17.39], [-1.74, 5.95, 17.39], [-0.83, 1.5, 17.39], [3.45, 2.0, 18.06], [0.63, 5.53, 18.61], [-1.65, 3.77, 18.61], [1.01, 2.67, 18.61], [5.92, 1.15, 31.41], [0.0, 0.01, 29.31], [5.92, 1.15, 27.14], [0.0, 0.01, 24.99], [5.94, 1.12, 22.85], [-0.0, 0.01, 19.73], [2.96, 4.57, 31.41], [3.95, 3.42, 29.31], [2.96, 4.56, 27.14], [3.95, 3.43, 24.98], [2.97, 4.6, 22.85], [3.88, 3.45, 20.7], [0.5, 5.42, 31.41], [1.48, 4.28, 29.31], [0.5, 5.42, 27.14], [1.48, 4.28, 24.97], [0.5, 5.43, 22.79], [1.53, 4.32, 20.68], [3.46, 2.0, 31.41], [4.44, 0.86, 29.31], [3.46, 2.0, 27.14], [4.45, 0.86, 24.98], [3.45, 2.0, 22.85], [4.49, 0.91, 20.7], [0.99, 2.86, 31.41], [1.98, 1.72, 29.31], [0.99, 2.85, 27.14], [1.97, 1.71, 24.98], [0.99, 2.84, 22.79], [1.99, 1.65, 20.7], [-1.48, 3.71, 31.41], [-0.49, 2.57, 29.31], [-1.48, 3.71, 27.14], [-0.49, 2.57, 24.97], [-1.49, 3.71, 22.79], [-0.49, 2.51, 20.69], [1.48, 0.29, 31.41], [-0.98, 5.13, 29.31], [1.48, 0.29, 27.14], [-0.98, 5.13, 24.98], [1.45, 0.29, 22.85], [-1.05, 5.16, 20.68]], "relaxed_positions_A": [[3.45, 5.98, 6.99], [4.41, 3.43, 7.62], [1.75, 2.11, 7.63], [4.22, 0.44, 7.62], [0.0, 3.99, 8.28], [2.64, 4.43, 8.9], [1.75, 0.07, 8.89], [5.97, 1.48, 8.89], [3.46, 1.99, 9.66], [0.87, 5.47, 10.34], [-1.72, 4.0, 10.34], [0.85, 2.49, 10.34], [0.0, 0.0, 11.02], [2.59, 0.49, 11.73], [5.19, 2.0, 11.73], [2.58, 3.49, 11.73], [0.0, 3.99, 12.44], [0.86, 1.5, 13.14], [5.18, 0.0, 13.14], [-2.59, 4.49, 13.14], [3.46, 1.99, 13.82], [-0.86, 2.49, 14.54], [1.73, 3.99, 14.53], [-0.87, 5.49, 14.54], [0.0, 0.0, 15.29], [4.3, 3.48, 15.94], [1.75, 1.98, 15.94], [4.32, 0.52, 15.94], [0.0, 3.99, 16.56], [2.59, 4.5, 17.4], [-1.74, 5.98, 17.4], [-0.85, 1.49, 17.4], [3.45, 1.99, 18.18], [0.67, 5.51, 18.61], [-1.65, 3.8, 18.61], [0.99, 2.65, 18.61], [5.92, 1.15, 31.45], [0.0, 0.01, 29.35], [5.92, 1.15, 27.18], [-0.0, 0.01, 25.01], [5.94, 1.13, 22.88], [0.0, 0.01, 19.78], [2.96, 4.57, 31.45], [3.95, 3.43, 29.35], [2.96, 4.57, 27.18], [3.95, 3.43, 25.0], [2.97, 4.59, 22.88], [3.89, 3.45, 20.7], [0.5, 5.42, 31.45], [1.48, 4.28, 29.35], [0.49, 5.42, 27.18], [1.48, 4.28, 25.0], [0.5, 5.43, 22.8], [1.52, 4.32, 20.71], [3.46, 2.01, 31.45], [4.44, 0.86, 29.35], [3.45, 2.0, 27.18], [4.44, 0.86, 25.0], [3.45, 2.0, 22.86], [4.49, 0.9, 20.7], [0.99, 2.86, 31.45], [1.98, 1.72, 29.35], [0.99, 2.86, 27.18], [1.97, 1.72, 25.0], [0.99, 2.85, 22.8], [1.98, 1.66, 20.71], [-1.48, 3.71, 31.45], [-0.49, 2.57, 29.35], [-1.48, 3.71, 27.18], [-0.49, 2.58, 25.0], [-1.49, 3.72, 22.8], [-0.48, 2.52, 20.71], [1.48, 0.3, 31.45], [-0.98, 5.14, 29.35], [1.48, 0.3, 27.18], [-0.98, 5.13, 25.0], [1.45, 0.29, 22.88], [-1.04, 5.15, 20.71]], "largest_force_eV_per_A": 0.016}, "run_times": ["structure search with the learned potential PET-MAD and D3 (78 atoms): 169 s on 16 vCPUs (AMD EPYC).", "r²SCAN+rVV10 relaxation of a slab in our DFT code, 5 runs (36 to 78 atoms): 47 to 434 s each on 16 vCPUs (AMD EPYC, Intel Xeon).", "r²SCAN+rVV10 single point of a slab in our DFT code, 5 runs (36 to 78 atoms): 32 to 352 s each on 16 vCPUs (AMD EPYC, Intel Xeon)."]}